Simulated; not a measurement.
{"material": "amorphous Si₆₉Li₂₄B₇ oxide", "family": "silicate glasses and oxynitrides", "design": {"base": "Si", "second": "Li", "second_percent": 24, "third": "B", "third_percent": 7, "fourth": null, "fourth_percent": 0, "nitrogen": 0}, "nominal_atomic_percent": {"B": 2.69, "Li": 9.21, "O": 61.61, "Si": 26.49}, "method": "The learned potential PET-MAD-S 1.6 cooled 6 melts of about 100 atoms (starting temperature 3800 to 4500 K) at 100 to 120 K/ps, with its pressure corrected to DFT's, to 45% of their starting temperature, and then to 300 K in a few ps. r²SCAN+rVV10 then relaxed each glass's atoms and volume at 0 K. Springs kept the hot anions from pairing. So fast a quench leaves more disorder than a real glass has, and the composition may really crystallise or unmix. VASP then calculated the cells in r²SCAN+rVV10 at one k-point, without spin. A cell counts as relaxed if no force is over 0.15 eV/Å. A learned potential proposes how the ions follow a strain or a field, and directions in which it slides are pinned. That can leave one cell's modulus a fifth too high. The moduli are Voigt's averages, an upper bound. Neighbours are counted within 1.32 times the cation's usual distance to its three nearest anions, and their means are over the cations. The mean bond length averages each kind of bond's median. The formation energy is from the elements' crystals and molecules, whose runs had their own cutoff and k-meshes, with no correction. The electrons' responses are plain r²SCAN's. The spectrum is of independent electrons on a finer mesh, with the empty bands raised by HSE06's shift. Tauc's line is fitted where α is 30,000 to 200,000 per cm, and no gap is given where it ends well below the cells' lowest transitions. The index is at 633 nm, from ε∞ in a finite field, with that spectrum's dispersion.", "check_against_measurements": {"summary": "Against measurements on dense films and bulk glasses of oxides and oxynitrides, this method's mean error, and its root-mean-square error in a change, were: density 1% low and 5% (45 cases); Young's modulus 18% low and 21% (29 cases); index 1% high and 3% (34 cases); dielectric constant κ 3% low and 37% (76 cases); Tauc gap 13% low and 23% (31 cases, and 1 with no value). Over amorphous materials of all sorts, they were 1% high and 2% for 50 bond lengths, and 1% high and 13% for 53 coordination numbers. No formation energy or thermal conductivity was compared.", "properties": {"density": {"bar": "met", "least_change_taken_as_resolved": "12%"}, "Young's modulus": {"bar": "missed, with an error in a change of 21% (23% among films), against a bar of 11% and 64% for predicting no change", "least_change_taken_as_resolved": "26%"}, "refractive index": {"bar": "missed, with an error in a change of 4.1% among films, against a bar of 3.5% and 19% for predicting no change", "least_change_taken_as_resolved": "7%"}, "dielectric constant κ": {"bar": "missed, with an error in a change of 37% (45% among films), against a bar of 15% and 90% for predicting no change", "least_change_taken_as_resolved": "57%"}, "Tauc gap": {"bar": "missed, with an error in a change of 23%, against a bar of 9% and 39% for predicting no change", "least_change_taken_as_resolved": "26%"}, "mean bond length": {"bar": "missed, with an error in a change of 2.7% among films, against a bar of 2% and 22% for predicting no change", "least_change_taken_as_resolved": "4%"}, "mean coordination number": {"bar": "missed, with an error in a change of 13% (15% among films), against a bar of 10% and 69% for predicting no change", "least_change_taken_as_resolved": "17%"}}}, "density_g_per_cm3": {"mean": 2.2, "standard_error": 0.041, "cells": 6}, "youngs_modulus_gpa": {"mean": 53.143, "standard_error": 3.179, "cells": 5}, "refractive_index": {"mean": 1.478, "standard_error": 0.01, "cells": 4}, "static_dielectric_constant": {"mean": 4.726, "standard_error": 0.256, "cells": 4}, "tauc_gap_ev": {"mean": 7.143, "standard_error": 0.067, "cells": 4}, "mean_coordination": {"mean": 3.792, "standard_error": 0.04, "cells": 6}, "mean_bond_length_angstrom": {"mean": 1.683, "standard_error": 0.005, "cells": 6}, "formation_energy_ev_per_atom": {"mean": -2.854, "standard_error": 0.005, "cells": 6}, "reuss_lower_bound_on_youngs_modulus_gpa": 44.112, "neighbours": {"B": {"O": {"number": 3.062, "median_distance_angstrom": 1.364}}, "Li": {"O": {"number": 3.393, "median_distance_angstrom": 1.969}}, "O": {"B": {"number": 0.132, "median_distance_angstrom": 1.364}, "Li": {"number": 0.514, "median_distance_angstrom": 1.969}, "Si": {"number": 1.722, "median_distance_angstrom": 1.622}}, "Si": {"O": {"number": 4.006, "median_distance_angstrom": 1.622}}}, "spectrum": {"note": "Near and below the gap it includes the defect states that so fast a quench leaves.", "photon_energy_ev": [6.1, 6.6, 7.1, 7.6, 8.1, 8.6, 9.1, 9.6, 10.1], "epsilon_2": [0.004, 0.018, 0.049, 0.081, 0.152, 0.283, 0.491, 0.79, 1.116]}, "notes_on_the_results": {"remarks": ["Cell 1 gave no elastic constants. They came out unstable, which this method's noise can cause.", "HSE06's highest filled and lowest empty levels at Γ, which may be a defect's, lie 6.14, 5.94, 5.64, 5.75 eV apart in the cells. It puts the six levels on each side of the gap 1.08 eV further apart, on average, than r²SCAN does.", "Tauc's line is fitted to the cells' mean r²SCAN spectrum of independent electrons, raised by that much, where α is 30,000 to 200,000 cm⁻¹. α first reaches 10,000 cm⁻¹ at 7.05 eV and 100,000 cm⁻¹ at 8.90 eV.", "The cells' own indices are 1.502, 1.454, 1.482, 1.471, and those cells' mean density is 2.172 g/cm³."]}, "run_times": ["melt and quench on the learned potential PET-MAD-S 1.6 (with VASP's single points, to correct its pressure), 6 runs (99 to 102 atoms): 7,574 to 13,119 s each on 4 vCPUs (AMD EPYC).", "r²SCAN+rVV10 relaxation in VASP, 6 runs (99 to 102 atoms): 207 to 628 s each on 16 vCPUs (AMD EPYC, Intel Xeon).", "r²SCAN response to a field in VASP, 4 runs (99 to 102 atoms): 1,266 to 1,541 s each on 16 vCPUs (AMD EPYC).", "r²SCAN+rVV10 force constants in VASP, 4 runs (99 to 102 atoms): 396 to 866 s each on 16 vCPUs (AMD EPYC, Intel Xeon).", "r²SCAN+rVV10 elastic constants in VASP, with no result: 888 s on 16 vCPUs (AMD EPYC).", "HSE06 levels in VASP, 4 runs (99 to 102 atoms): 145 to 161 s each on 16 vCPUs (AMD EPYC).", "r²SCAN optical spectrum in VASP, 4 runs (99 to 102 atoms): 369 to 850 s each on 16 vCPUs (AMD EPYC, Intel Xeon).", "r²SCAN+rVV10 elastic constants in VASP, 5 runs (99 to 102 atoms): 730 to 1,057 s each on 16 vCPUs (AMD EPYC, Intel Xeon).", "r²SCAN response to a field in VASP (again, by damped steps, as the Born charges had missed their sum rule), 2 runs (101 to 102 atoms): 1,582 to 2,346 s each on 16 vCPUs (AMD EPYC, Intel Xeon)."]}